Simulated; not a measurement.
{"formula": "YSc3Zn2", "space_group": "Pmc2_1", "property": "orbital make-up of the electronic states", "method": {"name": "r²SCAN, with Löwdin's projections of the states", "program": "our DFT code", "known_error": "In our tests on 61 crystals, our DFT code and VASP agreed within 0.05 eV on a centre and 1 point on a share nine times in ten, but another choice of orbitals often changes a share by 10 to 60% of itself, and typically moves a centre by 0.1 eV, or by 0.3 for an early metal's d and 0.7 for a metal's p."}, "notes": ["Our DFT code projects the states on free atoms' orbitals, made orthogonal by Löwdin's method, and our own script averages over energy, so counts and shares are approximate.", "A shell's centre is the mean energy of the middle 80% of its filled states, over all its element's atoms, and its marks are the means around their 10% and 90% points. Its count includes its share of the bonds, so a formally empty shell has one too.", "In our tests against measurement (in arXiv:1505.05245 and arXiv:2007.11150), r²SCAN put the d states of Zn and Cd 1.6 to 3.2 eV too high.", "Energies are from the Fermi level, and states are counted down to −17 eV. A shell may have gaps between its marks, so its centre is a mean and needn't be a level. Weight in a distant band can pull a mark far out, and the centre too.", "Densities of states are of both spins, and are converged to about 5%, except beside narrow peaks and in dips. Those at the Fermi level are averaged over about 0.1 eV, so beside a steep edge they take in its tail.", "The rest of the states lies in shells that aren't named, such as most elements' outer s, or in no orbital, as between the atoms. Most metals' empty p shells aren't projected on, so their neighbours' counts and shares take in part of that weight.", "The d shells of Y and Sc are wide enough to take in part of the neighbours' states, so their weight in the filled states and at the Fermi level can be too high."], "structure": {"cell": {"a": 4.709, "b": 8.519, "c": 6.562}, "sites": [["Y", "2a", 0, 0.0556, 0], ["Sc", "2a", 0, 0.3342, 0.3471], ["Sc", "2b", 0.5, 0.1887, 0.6814], ["Sc", "2b", 0.5, 0.4434, 0.0358], ["Zn", "2a", 0, 0.3538, 0.7726], ["Zn", "2b", 0.5, 0.1511, 0.2589]], "relaxed_in": "r²SCAN", "starting_structure": "a calculated one from the Alexandria database"}, "values": {"filled_shells": {"Y 4d": {"electrons_per_atom": 2.5, "centre_eV": -1.42, "lower_mark_eV": -4.1, "upper_mark_eV": -0.3}, "Sc 3d": {"electrons_per_atom": 2.0, "centre_eV": -1.2, "lower_mark_eV": -3.6, "upper_mark_eV": -0.3}, "Zn 3d": {"electrons_per_atom": 9.9, "centre_eV": -7.19, "lower_mark_eV": -7.3, "upper_mark_eV": -7.1}}, "states_at_the_fermi_level_per_eV_per_atom": 0.44, "mean_states_per_eV_per_atom_in_ranges_from_the_fermi_level": {"−1.5 to 0 eV": 0.87, "−0.3 to 0 eV": 0.53, "0 to 0.3 eV": 0.62, "0 to 1.5 eV": 1.21}, "shares_at_the_fermi_level_percent": {"Sc 3d": 58, "Y 4d": 24, "Zn 3d": 1, "the rest": 17}, "states_at_the_fermi_level_per_eV_per_atom_of_its_element": {"Y 4d": 0.63, "Sc 3d": 0.51, "Zn 3d": 0.013}}, "ground_state": {"method": "r²SCAN", "program": "our DFT code", "energy_above_hull_meV_per_atom": 24, "magnetic_order": "none"}, "notes_on_the_results": {"notes": ["Within 1.5 eV of the Fermi level the density of states, per eV and atom and averaged over about 0.1 eV, is highest (1.81) at +0.65 eV. It stays above half of that from +0.28 to +1.43 eV. Within 1.5 eV of the Fermi level it is lowest (0.41) at −0.05 eV."]}, "run_times": {"this_property": ["Our DFT code, r²SCAN single point with density of states (12 atoms, 192 k-points, 1,120-point k-mesh for the density of states): 62 s on 16 vCPUs (AMD EPYC)."]}}